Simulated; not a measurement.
{"formula": "Na3Ni5O10", "space_group": "P-1", "property": "band gap", "method": {"name": "HSE06, without phonons or spin–orbit coupling", "program": "dft", "known_error": "In our tests on 44 magnetic insulators of 3d metals, HSE06 missed the measured gap, mostly an edge of absorption, by 0.7 eV on average, and was usually too wide."}, "notes": ["Whether the gap is direct is judged in the zone of the magnetic cell, which is twice as large as the crystal's primitive cell and folds its bands.", "The remaining notes are on the crystal's structure and ground state.", "r²SCAN+U can choose the wrong magnetic order, or give one to a crystal that really has none."], "caution": "The crystal's structure or ground state is in some doubt; see the notes after the results.", "values": {"band_gap_eV": 2.11, "gap_type": "indirect", "least_direct_gap_eV": 2.15, "sizes_of_the_largest_moments_within_atomic_spheres_μB": {"Ni": 0.88}}, "structure": {"cell": {"a": 4.853, "b": 6.358, "c": 6.946, "alpha": 110.41, "beta": 96.07, "gamma": 103.87}, "sites": [["Na", "1a", 0, 0, 0], ["Na", "2i", 0.2052, 0.3973, 0.3883], ["Ni", "1c", 0, 0.5, 0], ["Ni", "2i", 0.199, 0.9004, 0.4032], ["Ni", "2i", 0.3969, 0.2966, 0.7978], ["O", "2i", 0.081, 0.3898, 0.702], ["O", "2i", 0.0865, 0.9747, 0.6629], ["O", "2i", 0.2866, 0.8083, 0.1349], ["O", "2i", 0.2919, 0.3749, 0.0607], ["O", "2i", 0.4892, 0.2049, 0.5259]], "relaxed_in": "r²SCAN+U (U = 2.4 eV on Ni)", "starting_structure": "a calculated one from the Materials Project"}, "ground_state": {"method": "r²SCAN+U", "program": "dft", "energy_above_hull_meV_per_atom": 15, "band_gap_eV": 0.74, "magnetic_order": "antiferromagnetic", "kind_of_order_is_decided_in_this_method": false}, "notes_on_the_results": {"notes": ["The remaining notes are on the crystal's structure and ground state.", "The magnetic order is undecided, since the lowest states are too close to rank with confidence.", "The gap depends on the order: in r²SCAN+U and on the same k-points, another state, with a net moment of 1.0 μB per formula unit, has a gap that is 0.09 eV narrower."]}, "run_times": {"this_property": ["HSE06 single point with band energies (36 atoms, 3×3×3 k-mesh, bands at 10 k-points, spin-polarised): 56 s on 32 vCPUs (AMD EPYC)."]}}